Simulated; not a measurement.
{"formula": "MnCoAs", "space_group": "P-62m", "property": "optical response and colour of a metal", "method": {"name": "r²SCAN", "program": "dft", "known_error": "In our tests on 21 metals, its reflectance near 633 nm missed the measured one by 4 percentage points in the median, but by 19 to 28 in copper, TiN and AuAl₂, and in an earlier test by 38 in VN."}, "notes": ["The spectrum is that of independent particles, without local fields or spin–orbit coupling. The free electrons' damping isn't calculated, but taken as 0.1 eV. The transitions between bands are smeared by 0.1 eV, and their lifetimes, which would smooth peaks and dips, are left out.", "A reflectance is a flat surface's at normal incidence, and the colour is that of its mirror reflection in daylight. They and ε are means over polarisations. The film is free-standing and has that mean ε, and the sunlight is AM1.5G. The sphere is far smaller than the wavelength, and a value for a range is a mean over photon energy.", "These are the figures of the magnetic order that is given, and can change much with that order. The plasma energy and colour can be far off if the moments are false.", "The lowest plasmon is taken as the first energy at which ε₁ rises through zero with an ε₂ under 2, or under 5 if that zero is sharp. The strongest peak of energy loss can lie far higher. Over 8 eV ε₁ often grazes zero, so the plasmon can be many eV wide, and another zero could have counted. Its energy hasn't been tested against measurement.", "The remaining notes are on the crystal's structure and ground state.", "r²SCAN puts the magnetic metals Cr, Fe and Co too low in energy beside many of their compounds, so one that has been made can seem unstable, most of all where that element is among its competing phases.", "r²SCAN can give a metal moments that are too large, or that the real one lacks, and can choose the wrong order.", "r²SCAN's large moments on Mn made several metals' volumes over 5% too large in our tests."], "caution": "The crystal's structure or ground state is in some doubt; see the notes after the results.", "structure": {"cell": {"a": 6.107, "c": 3.663}, "sites": [["Mn", "3f", 0.4232, 0, 0], ["Co", "3g", 0.7538, 0, 0.5], ["As", "1a", 0, 0, 0], ["As", "2d", "1/3", "2/3", 0.5]], "relaxed_in": "r²SCAN", "starting_structure": "a calculated one from the Open Quantum Materials Database"}, "values": {"unscreened_plasma_energy_of_free_electrons_eV": 3.41, "least_unscreened_plasma_energy_over_polarisations_eV": 2.9, "polarisation_of_plasmon_and_onset": "along c", "lowest_plasmon_eV": 20.67, "interband_onset_eV": null, "reflectance_percent": {"450 nm": 52, "550 nm": 51, "633 nm": 52, "650 nm": 52}, "permittivity_at_633_nm": {"ε1": 3.0, "ε2": 21}, "interband_ε2": {"0.5 eV": 57, "0.75 eV": 30, "1 eV": 20, "1.25 eV": 20, "1.5 eV": 22, "2 eV": 20, "3 eV": 12, "5 eV": 9.1}, "colour_CIELAB": {"L*": 77, "a*": 0, "b*": 0, "C*": 1}, "sunlight_absorbed_by_an_opaque_piece_percent": 46, "daylight_through_a_10_nm_film_percent": 23, "width_of_hyperbolic_range_eV": 0.0, "absorption_of_a_small_sphere_in_water_um2_per_um3": {"400 to 700 nm": 15, "700 to 1350 nm": 5.5}, "mean_interband_ε2_from_800_to_2500_nm": 27}, "ground_state": {"method": "r²SCAN", "program": "dft", "energy_above_hull_meV_per_atom": 50, "magnetic_order": "ferromagnetic"}, "notes_on_the_results": {"notes": ["The free electrons' plasma energy is 3.41 eV (2.9 across c and 4.3 along c). The plasmon is given for light polarised along c, where the crystal conducts best. That polarisation's ε₁ first rises through zero at 1.53 eV, but with an ε₂ of 17 that is too damped to count as a plasmon. The lowest zero that is sharp, or has little loss, is the plasmon at 20.67 eV.", "Up to 8 eV, the mean ε₂ of the transitions between bands has a local peak of 9.9 at 5.1 eV. For light polarised along c, the ε₂ of the transitions between bands is already over 1 at 0.3 eV, the lowest energy that is looked at, so no onset is given. A clear window, in which it stays under 1 just above the plasmon, is looked for only where the plasmon lies under 5 eV.", "At 633 nm, depending on the polarisation, it reflects 55% across c and 47% along c, a contrast of 8 points.", "The absorption of a small sphere of it in water has no strong, clear peak between 0.5 and 5 eV, but rises to 41 μm² per μm³ by 5 eV. The sphere's plasmon needs ε₁ near −3.5 and a small ε₂.", "From 2.66 eV to 3.37 eV, ε₁ is negative for one polarisation and positive for another, and that is the widest of several such stretches. But to count as hyperbolic it has to be larger in size than ε₂ in both, and no such range is 0.05 eV wide. Within that stretch it comes nearest at 3.20 eV, where ε is −1.6 + 11i across c and 1.7 + 11i along c.", "The remaining notes are on the crystal's structure and ground state.", "The crystal lies 50 meV per atom above another structure of this formula, one built by analogy in space group P4/nmm.", "Another structure of this formula, one from the Materials Project in space group Pnma, lies 13 meV per atom below the crystal."]}, "run_times": {"this_property": ["r²SCAN single point with independent-particle optics (9 atoms, 896 k-points, 147 bands, k·p interpolation between the k-points, spin-polarised): 6.3 min on 4 vCPUs (Intel Xeon)."]}}